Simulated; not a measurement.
{"formula": "YPaS3", "space_group": "Pnma", "property": "orbital make-up of the electronic states", "method": {"name": "r²SCAN, with Löwdin's projections of the states", "program": "our DFT code", "known_error": "In our tests on 61 crystals, our DFT code and VASP agreed within 0.05 eV on a centre and 1 point on a share nine times in ten, but another choice of orbitals often changes a share by 10 to 60% of itself, and typically moves a centre by 0.1 eV, or by 0.3 for an early metal's d and 0.7 for a metal's p."}, "notes": ["Our DFT code projects the states on free atoms' orbitals, made orthogonal by Löwdin's method, and our own script averages over energy, so counts and shares are approximate.", "A shell's centre is the mean energy of the middle 80% of its filled states, over all its element's atoms, and its marks are the means around their 10% and 90% points. Its count includes its share of the bonds, so a formally empty shell has one too.", "Energies are from the Fermi level, and states are counted down to −12 eV, or −17 for Y 4d, Pa 6d and S 3p. A shell may have gaps between its marks, so its centre is a mean and needn't be a level. Weight in a distant band can pull a mark far out, and the centre too.", "In reality the 5f states of Pa are much changed by spin–orbit coupling and by correlation, which are left out, so their figures are only a rough guide.", "Densities of states are of both spins, and are converged to about 5%, except beside narrow peaks and in dips. Those at the Fermi level are averaged over about 0.1 eV, so beside a steep edge they take in its tail.", "The rest of the states lies in shells that aren't named, such as most elements' outer s, or in no orbital, as between the atoms. Most metals' empty p shells aren't projected on, so their neighbours' counts and shares take in part of that weight.", "The d shells of Y and Pa are wide enough to take in part of the neighbours' states, so their weight in the filled states and at the Fermi level can be too high.", "The remaining notes are on the crystal's structure and ground state.", "Few compounds of Pa have been made, so a missing competing phase is likelier than usual.", "A partly filled 5f shell has several states in r²SCAN, and a calculation can end in one that is up to 0.1 eV per atom above the lowest, with another gap and another ranking of the magnetic orders.", "r²SCAN puts the filled 5f levels of protactinium too high and the empty ones too low, which can close a gap.", "r²SCAN can give a metal moments that are too large, or that the real one lacks, and can choose the wrong order."], "caution": "The crystal's structure or ground state is in some doubt; see the notes after the results.", "structure": {"cell": {"a": 7.406, "b": 3.891, "c": 15.083}, "sites": [["Y", "4c", 0.2393, 0.25, 0.0446], ["Pa", "4c", 0.377, 0.25, 0.7936], ["S", "4c", 0.1236, 0.25, 0.4317], ["S", "4c", 0.3439, 0.25, 0.2217], ["S", "4c", 0.4907, 0.25, 0.6074]], "relaxed_in": "r²SCAN", "starting_structure": "a calculated one from the Alexandria database"}, "values": {"filled_shells": {"Y 4d": {"electrons_per_atom": 1.8, "centre_eV": null, "lower_mark_eV": null, "upper_mark_eV": -1.3}, "Pa 6d": {"electrons_per_atom": 2.5, "centre_eV": null, "lower_mark_eV": null, "upper_mark_eV": -1.3}, "Pa 5f": {"electrons_per_atom": 1.9, "centre_eV": -1.22, "lower_mark_eV": -4.5, "upper_mark_eV": -0.1}, "S 3p": {"electrons_per_atom": 4.5, "centre_eV": -4.28, "lower_mark_eV": -5.9, "upper_mark_eV": -2.8}}, "states_at_the_fermi_level_per_eV_per_atom": 0.33, "mean_states_per_eV_per_atom_in_ranges_from_the_fermi_level": {"−1.5 to 0 eV": 0.27, "−0.3 to 0 eV": 0.58, "0 to 0.3 eV": 0.22, "0 to 1.5 eV": 1.28}, "shares_at_the_fermi_level_percent": {"Pa 5f": 60, "Y 4d": 18, "Pa 6d": 12, "S 3p": 6, "the rest": 4}, "states_at_the_fermi_level_per_eV_per_atom_of_its_element": {"Y 4d": 0.3, "Pa 6d": 0.2, "Pa 5f": 0.98, "S 3p": 0.03}}, "ground_state": {"method": "r²SCAN", "program": "our DFT code", "energy_above_hull_meV_per_atom": 21, "magnetic_order": "antiferromagnetic"}, "notes_on_the_results": {"notes": ["Part of Y 4d lies far down, among the s bands, which pull its lower mark down to −12.5 eV, and can pull its centre too, which comes out at −4.81 eV, so neither is given as a value.", "Part of Pa 6d lies far down, among the s bands, which pull its lower mark down to −13.9 eV, and can pull its centre too, which comes out at −5.69 eV, so neither is given as a value.", "Within 1.5 eV of the Fermi level the density of states, per eV and atom and averaged over about 0.1 eV, is highest (2.24) at +1.30 eV. Unaveraged, it is under 0.002, as in a gap or a very light band, from about −2.07 to −1.47 eV.", "The remaining notes are on the crystal's structure and ground state.", "The ground state's moments on protactinium are the spins alone, without the orbital moments that spin–orbit coupling brings. The real moments on protactinium, and their order, may be quite different, or they may vanish."]}, "run_times": {"this_property": ["Our DFT code, r²SCAN single point with density of states (20 atoms, 135 k-points, 765-point k-mesh for the density of states, spin-polarised): 5.2 min on 16 vCPUs (Intel Xeon)."]}}